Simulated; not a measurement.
{"formula": "Sc6As3Se2S", "space_group": "C2/m", "property": "relaxed structure and formation energy", "method": {"name": "r²SCAN", "program": "dft", "known_error": "On compounds other than oxides and halides in our tests, it missed measured formation enthalpies by 0.06 eV per atom and volumes by 1.6% on average. Its competing phases and elements may have used any of our builds. Put on one zero, their energies agreed within 0.13 meV per atom in nine of ten, but about one magnetic run in fifty ended in another state."}, "notes": ["A learned potential took the relaxation's first steps, and DFT finished it. No distortion of lower symmetry was looked for, except any that an order of spins or orbitals brings, so the crystal may be unstable against one.", "The hull is built from a list of measured and predicted phases of these elements, in the same method. Most of those were relaxed by a learned potential and then loosely by DFT, which in a few left the potential's cell as it was.", "In our tests the cohesive energies of 22 transition metals missed by 0.4 eV per atom on average, and a compound carries its elements' errors in proportion.", "The states at the Fermi level are averaged over about 0.1 eV.", "A label such as Sc1 counts that element's sites, in the structure's order.", "The formation energy is relative to hcp Sc (ferromagnetic in r²SCAN, unlike the real metal; the moments lower that metal by about 40 meV per Sc atom), black As (not its usual form), trigonal Se and orthorhombic S₈.", "Our list of phases has no other structure of this formula, so none was compared."], "values": {"formation_energy_eV_per_atom": -1.793, "energy_above_hull_meV_per_atom": 13, "cohesive_energy_eV_per_atom": 5.19, "band_gap_eV": 0.0, "states_at_fermi_level_per_eV_per_atom": 0.4, "unenhanced_sommerfeld_coefficient_mJ_per_K2_per_mol_of_atoms": 0.94, "density_g_per_cm3": 4.72, "volume_Å3_per_atom": 20.05, "magnetic_order": "none", "dimensions_of_bonding": 3, "is_polar": false, "nearest_neighbours_Å": {"Sc–As": 2.66, "Sc–S": 2.69, "Sc–Se": 2.77}, "neighbours": {"Sc1": "3 As at 2.66 Å, 3 Se (2 at 2.77 and 1 at 2.79 Å) and 9 Sc at 3.70 to 3.89 Å [ScAs₃Se₃ octahedron]", "Sc2": "3 As (2 at 2.67 and 1 at 2.72 Å), 1 S at 2.69 Å, 2 Se at 2.77 Å and 11 Sc at 3.70 to 3.89 Å [ScAs₃SSe₂ octahedron]", "Sc3": "3 As (1 at 2.68 and 2 at 2.72 Å), 2 S at 2.71 Å and 1 Se at 2.77 Å [ScAs₃S₂Se octahedron]", "As1 and As2": "6 Sc at 2.66 to 2.72 Å", "Se": "6 Sc (5 at 2.77 and 1 at 2.79 Å)", "S": "6 Sc (2 at 2.69 and 4 at 2.71 Å)"}, "lowest_mixture_of_other_formulas": [{"formula": "Sc3As2Se", "space_group": "Immm", "share_of_atoms": 0.625, "formation_energy_eV_per_atom": -1.724, "structure_is_from": "OQMD"}, {"formula": "Sc2SeS", "space_group": "P6_3/mmc", "share_of_atoms": 0.25, "formation_energy_eV_per_atom": -2.017, "structure_is_by_analogy": true}, {"formula": "Sc3As2S", "space_group": "Immm", "share_of_atoms": 0.125, "formation_energy_eV_per_atom": -1.797, "structure_is_from": "OQMD"}], "energy_above_that_mixture_meV_per_atom": 13}, "structure": {"cell": {"a": 16.755, "b": 3.836, "c": 7.693, "beta": 103.33}, "sites": [["Sc", "4i", 0.163, 0, 0.0919], ["Sc", "4i", 0.1651, 0, 0.5739], ["Sc", "4i", 0.4966, 0, 0.7474], ["As", "2a", 0, 0, 0], ["As", "4i", 0.3321, 0, 0.6653], ["Se", "4i", 0.3337, 0, 0.1663], ["S", "2c", 0, 0, 0.5]], "relaxed_in": "r²SCAN", "before_relaxation": {"source": "a calculated one from the Alexandria database", "space_group": "C2/m", "cell": {"a": 16.811, "b": 3.847, "c": 7.705, "beta": 103.44}, "sites": [["Sc", "4i", 0.1629, 0, 0.0913], ["Sc", "4i", 0.1642, 0, 0.5744], ["Sc", "4i", 0.4966, 0, 0.7462], ["As", "2a", 0, 0, 0], ["As", "4i", 0.3317, 0, 0.665], ["Se", "4i", 0.3337, 0, 0.166], ["S", "2c", 0, 0, 0.5]]}}, "notes_on_the_results": {"notes": ["Through its 3 As and 3 Se, Sc1 shares edges with 12 Sc, and corners with 6 Sc (Sc–As/Se–Sc 177 to 180°). Through its 3 As, 2 Se and 1 S, Sc2 shares edges with 12 Sc, and corners with 6 Sc (Sc–As/S/Se–Sc 177 to 180°). Through its 3 As, 1 Se and 2 S, Sc3 shares edges with 12 Sc, and corners with 6 Sc (Sc–As/S/Se–Sc 178 to 180°).", "No lower state came from starting with parallel spins."]}, "run_times": {"relaxation_and_ground_state": ["The learned potential PET-MAD, first guess at the structure, which DFT may not use (12 atoms): 14 s on 4 vCPUs (AMD EPYC).", "r²SCAN single point, 2 runs (12 atoms): 15 s (135 k-points, light settings) and 18 s (36 k-points, spin-polarised) on 4 vCPUs (AMD EPYC).", "r²SCAN single point, 3 runs (12 atoms): from 8 s (135 k-points, spin-polarised, light settings) to 13 s (392 k-points) on 16 vCPUs (AMD EPYC), summing to 29 s.", "r²SCAN relaxation (12 atoms, 160 k-points, 5 steps): 15 s on 16 vCPUs (AMD EPYC).", "r²SCAN single point with band energies (12 atoms, 200 k-points, bands at 282 k-points): 17 s on 16 vCPUs (AMD EPYC).", "Together these used 19 vCPU-minutes."]}}